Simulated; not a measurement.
{"formula": "TiNi", "space_group": "Pm-3m", "property": "the elastic constants, and the bulk, shear and Young's moduli", "method": {"name": "small strains, starting from the crystal as relaxed in PBE", "program": "our DFT code", "run_in": "PBE", "as_run": ["Our DFT code strained the relaxed crystal, in PBE."], "in_general": "The cell is strained slightly along each independent direction, its atoms are relaxed, and the elastic constants are read from the stresses, in the ground state's own method and magnetic order. The moduli are Hill's means for a dense polycrystal at 0 K. They say how a perfect crystal gives at first, and nothing of when it yields or breaks. Our DFT code, VASP or ABINIT gives the forces and stresses, and our own scripts fit the constants to them. Outside our DFT code they also relax the atoms, and they correct VASP's stress for its cutoff."}, "notes": ["Our DFT code strained the relaxed crystal, in PBE."], "caution": "Some of these results are doubtful; see the notes after them.", "values": {"bulk_modulus_in_GPa": 160, "shear_modulus_in_GPa": 30, "Young's_modulus_in_GPa": 85}, "structure": {"cell": {"a": 3.011}, "sites": [["Ti", "1a", 0, 0, 0], ["Ni", "1b", 0.5, 0.5, 0.5]], "relaxed_in": "PBE", "starting_structure": "a calculated one from the Materials Project"}, "notes_on_the_results": {"notes": ["Elastic constants in GPa (atoms relaxed under strains of about 2%): C₁₁ = 180, C₁₂ = 151, C₄₄ = 48.7.", "A polycrystal, by Hill's mean: bulk modulus 160 GPa, shear modulus 29.9 GPa, Young's modulus 84.6 GPa, Poisson's ratio 0.41. The crystal is so anisotropic that the mean is only a rough guide, since Reuss's and Voigt's bounds put the shear modulus between 24.9 and 35.0 GPa."]}, "run_times": {"this_calculation": ["Our DFT code, PBE relaxation in a fixed cell for the elastic constants, 2 runs (2 atoms, 27×27×27 k-mesh, 1 step): 4 to 5 s each on 16 vCPUs (AMD EPYC)."]}}